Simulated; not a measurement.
{"formula": "Ba2NdCu3O6", "space_group": "P4/mmm", "property": "altermagnetism and spin splitting", "method": {"name": "r²SCAN+U (U = 3 eV on Cu)", "program": "our DFT code", "known_error": "Its classing of a given order agreed with a second analysis for all 137 antiferromagnets in our tests, so it is as sure as the calculated order and structure."}, "notes": ["The class leaves out the moments of the 4f electrons that are held in the core, and so holds only while those have no order of their own.", "The remaining notes are on the crystal's structure and ground state.", "Nd is calculated as trivalent, with its 4f electrons held in the core, so their moment and levels are left out. Its PAW file is pslibrary's, regenerated with an added f projector that was set by agreement with VASP.", "In our tests on ten oxides and oxychlorides of divalent Cu, the gap in r²SCAN with a U missed measured ones by 0.4 eV on average, and was from 1.0 too narrow to 0.4 too wide.", "r²SCAN+U can choose the wrong magnetic order, or give one to a crystal that really has none."], "values": {"is_altermagnet_without_4f_moments": false, "largest_spin_moment_within_a_sphere_without_4f_moments_μB": 0.59}, "structure": {"cell": {"a": 3.898, "c": 11.912}, "sites": [["Ba", "2g", 0, 0, 0.3084], ["Nd", "1a", 0, 0, 0], ["Cu", "1d", 0.5, 0.5, 0.5], ["Cu", "2h", 0.5, 0.5, 0.1468], ["O", "2h", 0.5, 0.5, 0.348], ["O", "4i", 0, 0.5, 0.1285]], "relaxed_in": "r²SCAN+U (U = 3 eV on Cu)", "starting_structure": "a calculated one from the Materials Project"}, "ground_state": {"method": "r²SCAN+U", "program": "our DFT code", "energy_above_hull_meV_per_atom": 0, "magnetic_order_without_4f_moments": "antiferromagnetic"}, "notes_on_the_results": {"notes": ["In the calculated order, spins are opposed in all of the Cu2–Cu2 pairs at 3.50 Å and in all at 3.90 Å. An element's sites are numbered as they come in the structure. The real crystal's pattern can be another.", "It isn't an altermagnet, since a translation takes one spin's atoms to the other's, which makes the two spins' bands the same at every k-point. None of the orders that were searched is one."]}}